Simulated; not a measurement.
{"formula": "BiSbO4", "space_group": "C2/c", "property": "the optical frequencies, with the atoms that move in each", "method": {"name": "lattice dynamics at Γ, starting from the crystal as relaxed in PBE+D3", "program": "our DFT code", "run_in": "PBE+D3", "as_run": ["Our DFT code calculated the vibrations at Γ by perturbation theory in PBE+D3, for the relaxed crystal."], "in_general": "The harmonic frequencies at the zone centre of the primitive cell are calculated in the ground state's own method and magnetic order, for a metal or an insulator. They leave out the longitudinal shift, anharmonicity and the rest of the zone, so they can't show that a crystal is stable. Against 15 or more crystals' measurements, r²SCAN's and HSE06's highest frequency was typically 2 or 3% off, more if soft. Our DFT code gives the force constants, or VASP the forces on displaced atoms, from which our own scripts take them. The scripts impose the crystal's symmetry and the acoustic sum rule, and find the modes."}, "notes": ["Our DFT code calculated the vibrations at Γ by perturbation theory in PBE+D3, for the relaxed crystal."], "structure": {"cell": {"a": 12.059, "b": 4.958, "c": 5.519, "beta": 105.88}, "sites": [["Bi", "4e", 0, 0.2439, 0.25], ["Sb", "4c", 0.25, 0.25, 0], ["O", "8f", 0.0956, 0.093, 0.9629], ["O", "8f", 0.1845, 0.4524, 0.6729]], "relaxed_in": "PBE+D3", "starting_structure": "a measured one from the Crystallography Open Database"}, "values": {"lowest_optical_vibration_at_Γ_in_cm⁻¹": 55, "highest_vibration_at_Γ_without_the_longitudinal_shift_in_cm⁻¹": 724}, "notes_on_the_results": {"notes": ["Optical vibrations at Γ in cm⁻¹, each with the element that has the largest share of its kinetic energy: 55 (99% Bi), 72 (44% Bi), 116 (47% Sb), 134 (62% Bi), 135 (99% Bi), 150 (44% O), 154 (64% O), 183 (66% O), 199 (82% Sb), 207 (99% O), 238 (81% O), 238 (99% O), 245 (76% O), 258 (83% Sb), 267 (71% Sb), 301 (99% O), 311 (91% O), 360 (89% O), 380 (99% O), 383 (84% O), 400 (100% O), 404 (58% O), 427 (100% O), 455 (100% O), 495 (93% O), 542 (100% O), 576 (100% O), 584 (95% O), 602 (93% O), 630 (94% O), 662 (95% O), 698 (100% O), 724 (100% O). In a polar crystal these are the transverse frequencies.", "Each element's frequency in cm⁻¹, if one of its atoms moved in every primitive cell, all in step, with the other atoms held, as a root mean square over sites and directions: Bi 118, Sb 253 and O 448. The root mean square of all the frequencies at Γ, with the three acoustic ones as zero, is 383 cm⁻¹."]}, "run_times": {"this_calculation": ["Our DFT code, PBE+D3 DFPT Γ-point phonons with their ground state (12 atoms, 100 k-points): 55 s on 16 vCPUs (AMD EPYC)."]}}